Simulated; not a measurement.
{"formula": "MgZnSe2", "space_group": "R3m", "property": "point defect", "of": {"defect": "Mg on Zn's site"}, "method": {"name": "r²SCAN+rVV10 supercell at one k-point, searched from several starting structures in PBEsol, corrected for its size, and set against HSE06's band edges", "program": "VASP 6.6.1, with our DFT code for the band edges and the permittivity, and pydefect 0.10.1 for the correction"}, "notes": ["Charges from +2 to −2 were calculated, in a supercell of 48 atoms whose images lie 10.8 Å apart. There, at one mean-value k-point, away from Γ, VASP relaxed 16 defect structures with PBEsol, and then, with r²SCAN+rVV10, the best at each charge that the defect held. A relaxation stops, often at its first step in the second functional, once it is predicted to gain under 4 meV more in the first or 8 meV in the second, and that gain is counted. One that runs out of steps may have up to 50 meV left. The size correction (after Kumagai and Oba) uses a static permittivity of 7.7 to 8.2 by axis.", "An electron that might trap itself beside it wasn't sought. Only the nearest neighbours are listed, so longer bonds may be left out. HSE06 often makes so wide a gap too narrow, by a few tenths of an eV or, in the widest, by over 2 eV, so levels may lie further from one edge or both than is given, and one just inside the true gap may be missed. The edges' error also passes into the formation energies of charged states, and of those with a shallow or localised carrier.", "The remaining notes are on the crystal's structure and ground state.", "The gap in r²SCAN+rVV10 is typically 20 to 30% too narrow, by our tests."], "caution": "Some of these results are doubtful; see the notes after them.", "values": {"host_band_gap_eV": 2.77, "stable_charges": [0], "transition_levels": [], "formation_energy_with_fermi_level_at_valence_band_top_eV": {"0": -0.01}, "formation_energy_with_fermi_level_in_mid_gap_eV": -0.01, "growth_for_these_energies": {"favours_the_defect": "most", "chemical_potentials_from_elements_at_0_K_eV": {"Mg": -1.29, "Zn": 0.0}, "in_equilibrium_with": ["the phases into which the crystal would decompose, in its place", "solid MgSe from the Materials Project", "solid ZnSe from the Materials Project"]}}, "structure": {"cell": {"a": 4.084, "c": 20.106}, "sites": [["Mg", "3a", 0, 0, 0], ["Zn", "3a", 0, 0, 0.5001], ["Se", "3a", 0, 0, 0.1279], ["Se", "3a", 0, 0, 0.6216]], "relaxed_in": "r²SCAN+rVV10", "starting_structure": "a calculated one from the Alexandria database"}, "ground_state": {"method": "r²SCAN+rVV10", "program": "our DFT code", "energy_above_hull_meV_per_atom": 32, "magnetic_order": "none"}, "notes_on_the_results": {"notes": ["Aligned by the mean electrostatic potential, HSE06's valence-band top lies 0.33 eV below r²SCAN+rVV10's, and its conduction-band bottom 0.21 eV above r²SCAN+rVV10's, whose gap is 2.22 eV with the supercell's settings. Unless it is said below, a deep level stays put while those edges move, so its depth changes by that edge's shift.", "The defect is neutral at every Fermi level, with no level in the gap.", "At a charge of 0, it has 4 Se at 2.54 to 2.58 Å, where Zn had 4 Se at 2.44 to 2.48 Å.", "These energies put the crystal 32 meV per atom above its competing phases of other formulas, so it is taken as level with them, which narrows the chemical potentials' range or fixes them.", "With the Fermi level at the valence-band top, the formation energy is 1.43 eV at a charge of +2. By these runs that charge is never stable, and in a larger cell the defect may not keep it.", "When neutral it costs about nothing, so it mixes freely with the host.", "The remaining notes are on the crystal's structure and ground state.", "Another structure of this formula, one from Alexandria in space group Pna2_1, lies 8 meV per atom below the crystal."], "on_the_method": {"known_error": "This sort of defect wasn't checked systematically, but donors' levels deeper than 0.1 eV were 0.4 eV from measured ones on average, and anion vacancies' 0.6 eV; formation energies were 0.5 eV off for Schottky and Frenkel pairs, nearly all in halides, and a like calculation of neutral oxygen vacancies was 0.8 eV off."}}, "run_times": {"this_property": ["Our DFT code, r²SCAN single point, 2 runs (4 atoms): 5 s (108 k-points) and 8 s (500 k-points) on 4 vCPUs (AMD EPYC).", "Our DFT code, r²SCAN single point with band energies, 2 runs (4 atoms, 108 k-points): 4 s (bands at 3 k-points) and 6 s (bands at 68 k-points) on 4 vCPUs (AMD EPYC).", "Our DFT code, HSE06 single point (4 atoms, 108 k-points): 12 s on 16 vCPUs (AMD EPYC).", "Our DFT code, r²SCAN single point with band energies (4 atoms, 196 k-points, bands at 4 k-points): 4 s on 4 vCPUs (AMD EPYC).", "Our DFT code, r²SCAN DFPT Γ-point phonons, permittivity and Born charges with their ground state (4 atoms, 196 k-points, further k-points of its own for the field's response): 30 s on 4 vCPUs (AMD EPYC).", "pydefect, finite-size charge corrections, 16 runs: 2 to 3 s each on 4 vCPUs (AMD EPYC), summing to 36 s.", "Its runs, timed or not, include those on the perfect crystal, and any on an element, but not those behind its hull of competing phases."]}}